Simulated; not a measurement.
{"formula": "NbSeS", "space_group": "R3m", "property": "band gap and magnetic moments under pressure", "method": {"name": "r²SCAN+rVV10, from cells of slightly less and more volume with the shape and atoms relaxed, at 0 K", "program": "dft", "known_error": "In our tests of r²SCAN on nine mostly stiff crystals without moments, the gap's dE/d ln V was on average 1.0 eV from the measured one and its dE/dP 7 meV per GPa, though a soft crystal's error per GPa can be many times that, and those tests say nothing of a magnet's slopes."}, "notes": ["Its molecules, chains or layers are only weakly bound to one another, so the modulus, and any slope per GPa, is rough.", "The remaining notes are on the crystal's structure and ground state.", "r²SCAN+rVV10 can choose the wrong magnetic order, or give one to a crystal that really has none."], "caution": "Some of these results are doubtful; see the notes after them.", "values": {"gap_slope_with_pressure_meV_per_GPa": -13.0, "gap_slope_with_log_volume_eV": 0.48, "least_direct_gap_slope_with_log_volume_eV": 0.97, "log_moment_slope_with_log_volume": 0.63, "hydrostatic_bulk_modulus_GPa": 37.2}, "structure": {"cell": {"a": 3.404, "c": 18.809}, "sites": [["Nb", "3a", 0, 0, 0], ["Se", "3a", 0, 0, 0.4247], ["S", "3a", 0, 0, 0.2534]], "relaxed_in": "r²SCAN+rVV10", "starting_structure": "a calculated one from the Open Quantum Materials Database"}, "ground_state": {"method": "r²SCAN+rVV10", "program": "dft", "energy_above_hull_meV_per_atom": 9, "band_gap_eV": 0.23, "magnetic_order": "antiferromagnetic"}, "notes_on_the_results": {"notes": ["With 1% less and more volume (steps of 0.01 in ln V), and the shape and atoms relaxed, in the same magnetic order, the pressure changes by +0.40 and −0.35 GPa, which is a bulk modulus of 37.2 GPa. Each 1% of volume changes a by 0.13% and c by 0.74%.", "The r²SCAN+rVV10 gap changes by −5 meV when squeezed and by +5 meV when stretched, so dE/d ln V is 0.48 eV and dE/dP is −13.0 meV per GPa.", "The least direct gap changes by −10 meV when squeezed and by +9 meV when stretched, so its dE/d ln V is 0.97 eV and its dE/dP is −26.1 meV per GPa.", "The integral of the spin density's size, which is 0.24 μB per atom, changes by −0.66% when squeezed and by +0.61% when stretched, so d ln m/d ln V is 0.63.", "A slope of under 1 eV in the volume is within the method's error, so even its sign is unsure.", "The remaining notes are on the crystal's structure and ground state.", "In its magnetic order, a distortion shifts atoms by up to 0.01 Å, which is averaged out in the structure that is given.", "Calculated moments can open a gap as narrow as this crystal's in one that is really a metal, as r²SCAN's do in TaSe₂, though a real gap may also be wider."]}, "run_times": {"this_property": ["r²SCAN+rVV10 relaxation in a fixed cell, 7 runs (12 atoms, 180 k-points, spin-polarised): from 18 s (1 step) to 41 s (5 steps) on 16 vCPUs (AMD EPYC), summing to 3.8 min.", "r²SCAN+rVV10 single point with band energies, 3 runs (12 atoms, 180 k-points, bands at 172 k-points, spin-polarised): 41 to 44 s each on 16 vCPUs (AMD EPYC), summing to 2.1 min.", "Together these used 95 vCPU-minutes."]}}